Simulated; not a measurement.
{"formula": "LaNiO2", "space_group": "P4/mmm", "property": "optical response and colour of a metal", "method": {"name": "r²SCAN+U (U = 2.4 eV on Ni)", "program": "dft", "known_error": "In our tests on 21 metals, its reflectance near 633 nm missed the measured one by 4 percentage points in the median, but by 19 to 28 in copper, TiN and AuAl₂, and in an earlier test by 38 in VN."}, "notes": ["The spectrum is that of independent particles, without local fields or spin–orbit coupling. The free electrons' damping isn't calculated, but taken as 0.1 eV. The transitions between bands are smeared by 0.1 eV, and their lifetimes, which would smooth peaks and dips, are left out.", "A reflectance is a flat surface's at normal incidence, and the colour is that of its mirror reflection in daylight. They and ε are means over polarisations. The film is free-standing and has that mean ε, and the sunlight is AM1.5G. The sphere is far smaller than the wavelength, and a value for a range is a mean over photon energy. The dip is the lowest clear local minimum from 390 to 750 nm, and its place is only rough.", "These are the figures of the magnetic order that is given, and can change much with that order. The plasma energy and colour can be far off if the moments are false. r²SCAN+U misplaces the f levels of La, so the transitions from or to them are unreliable.", "The remaining notes are on the crystal's structure and ground state.", "r²SCAN+U can choose the wrong magnetic order, or give one to a crystal that really has none."], "caution": "Some of these results are doubtful; see the notes after them.", "structure": {"cell": {"a": 3.984, "c": 3.339}, "sites": [["La", "1a", 0, 0, 0], ["Ni", "1d", 0.5, 0.5, 0.5], ["O", "2e", 0, 0.5, 0.5]], "relaxed_in": "r²SCAN+U (U = 2.4 eV on Ni)", "starting_structure": "a calculated one from the Materials Project"}, "values": {"unscreened_plasma_energy_of_free_electrons_eV": null, "polarisation_of_plasmon_and_onset": "none, as they are those of the mean ε", "lowest_plasmon_eV": null, "interband_onset_eV": null, "reflectance_percent": {"450 nm": 23, "550 nm": 18, "633 nm": 18, "650 nm": 18}, "permittivity_at_633_nm": {"ε1": 5.2, "ε2": 2.0}, "dip_in_reflectance": {"wavelength_nm": 600, "reflectance_percent": 18}, "interband_ε2": {"0.5 eV": 8.4, "0.75 eV": 6.0, "1 eV": 4.7, "1.25 eV": 2.9, "1.5 eV": 2.0, "2 eV": 2.0, "3 eV": 3.2, "5 eV": 3.8}, "colour_CIELAB": {"L*": 50, "a*": 1, "b*": -7, "C*": 7}, "sunlight_absorbed_by_an_opaque_piece_percent": 78, "daylight_through_a_10_nm_film_percent": 77, "width_of_hyperbolic_range_eV": 0.0, "absorption_of_a_small_sphere_in_water_um2_per_um3": {"400 to 700 nm": 7.9, "700 to 1350 nm": 6.7}, "mean_interband_ε2_from_800_to_2500_nm": 4.5}, "ground_state": {"method": "r²SCAN+U", "program": "dft", "energy_above_hull_meV_per_atom": 230, "magnetic_order": "antiferromagnetic"}, "notes_on_the_results": {"notes": ["In this method it is a semimetal, whose few free carriers depend on how the Fermi level is smeared. Their plasma energy comes out about 1.2 eV (0.5 across c and 1.9 along c), which is too rough to count as a value, and the plasmon gets none either.", "Up to 8 eV, the mean ε₂ of the transitions between bands has a local peak of 5.4 at 4.7 eV. It is already over 1 at 0.3 eV, the lowest energy that is looked at, so no onset is given.", "At 633 nm, depending on the polarisation, it reflects 19% across c and 15% along c, a contrast of 4 points.", "Between 0.5 and 5 eV, a small sphere of it in water absorbs with its most prominent peak at 4.84 eV, where its cross-section for each volume is 31 μm² per μm³ and ε is 3.7 + 5.2i. The sphere's plasmon needs ε₁ near −3.5 and a small ε₂.", "From 0.3 eV, the lowest energy that is looked at, to 1.40 eV, ε₁ is negative for one polarisation and positive for another. But to count as hyperbolic it has to be larger in size than ε₂ in both, and no such range is 0.05 eV wide. Within that stretch it comes nearest at 0.37 eV, where ε is 4.3 + 7.0i across c and −17 + 27i along c.", "The remaining notes are on the crystal's structure and ground state.", "The lowest calculated mixture of competing phases rests on the fitted energy of Ni, with which that metal's compounds are usually off by 0.1 eV for each of its atoms, and seldom by over 0.3. Alloys and other metal-rich compounds of Ni are left out in r²SCAN+U, and one of them might lower the mixture.", "The crystal comes out as a metal with its U, which suits insulators: a U favours moments, and an order of charges or orbitals that would open a gap can be missed."]}, "run_times": {"this_property": ["r²SCAN+U single point with independent-particle optics (8 atoms, 882 k-points, 68 empty bands, spin-polarised): 31 min on 16 vCPUs (Intel Xeon)."]}}